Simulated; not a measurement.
{"formula": "RhCuIn2", "space_group": "P4/mmm", "property": "optical response and colour of a metal", "method": {"name": "r²SCAN", "program": "dft", "known_error": "In our tests on 21 metals, its reflectance near 633 nm missed the measured one by 4 percentage points in the median, but by 19 to 28 in copper, TiN and AuAl₂, and in an earlier test by 38 in VN."}, "notes": ["The spectrum is that of independent particles, without local fields or spin–orbit coupling. The free electrons' damping isn't calculated, but taken as 0.1 eV. The transitions between bands are smeared by 0.1 eV, and their lifetimes, which would smooth peaks and dips, are left out.", "A reflectance is a flat surface's at normal incidence, and the colour is that of its mirror reflection in daylight. They and ε are means over polarisations. The film is free-standing and has that mean ε, and the sunlight is AM1.5G. The sphere is far smaller than the wavelength, and a value for a range is a mean over photon energy.", "r²SCAN puts the filled d bands of Cu too high, so any transitions from them begin too low, in a true metal by some tenths of an eV.", "The lowest plasmon is taken as the first energy at which ε₁ rises through zero with an ε₂ under 2, or under 5 if that zero is sharp. The strongest peak of energy loss can lie far higher. Over 8 eV ε₁ often grazes zero, so the plasmon can be many eV wide, and another zero could have counted. Its energy hasn't been tested against measurement."], "structure": {"cell": {"a": 4.508, "c": 3.246}, "sites": [["Rh", "1a", 0, 0, 0], ["Cu", "1c", 0.5, 0.5, 0], ["In", "2e", 0, 0.5, 0.5]], "relaxed_in": "r²SCAN", "starting_structure": "a calculated one from the Alexandria database"}, "values": {"unscreened_plasma_energy_of_free_electrons_eV": 6.42, "least_unscreened_plasma_energy_over_polarisations_eV": 5.63, "polarisation_of_plasmon_and_onset": "across c", "lowest_plasmon_eV": 12.37, "interband_onset_eV": null, "reflectance_percent": {"450 nm": 44, "550 nm": 42, "633 nm": 43, "650 nm": 43}, "permittivity_at_633_nm": {"ε1": 1.1, "ε2": 9.5}, "interband_ε2": {"0.5 eV": 32, "0.75 eV": 27, "1 eV": 22, "1.25 eV": 9.5, "1.5 eV": 6.2, "2 eV": 9.4, "3 eV": 12, "5 eV": 10}, "colour_CIELAB": {"L*": 71, "a*": 1, "b*": -2, "C*": 2}, "sunlight_absorbed_by_an_opaque_piece_percent": 39, "daylight_through_a_10_nm_film_percent": 38, "width_of_hyperbolic_range_eV": 0.0, "absorption_of_a_small_sphere_in_water_um2_per_um3": {"400 to 700 nm": 19, "700 to 1350 nm": 8.5}, "mean_interband_ε2_from_800_to_2500_nm": 18}, "ground_state": {"method": "r²SCAN", "program": "dft", "energy_above_hull_meV_per_atom": 110, "magnetic_order": "none"}, "notes_on_the_results": {"notes": ["The free electrons' plasma energy is 6.42 eV (6.8 across c and 5.6 along c). The plasmon is given for light polarised across c, where the crystal conducts best. That polarisation's ε₁ first rises through zero at 2.30 eV, but with an ε₂ of 11 that is too damped to count as a plasmon. The lowest zero that is sharp, or has little loss, is the plasmon at 12.37 eV.", "Up to 8 eV, the mean ε₂ of the transitions between bands has local peaks of 13 at 2.7 eV and 14 at 4.4 eV. For light polarised across c, the ε₂ of the transitions between bands is already over 1 at 0.3 eV, the lowest energy that is looked at, so no onset is given. A clear window, in which it stays under 1 just above the plasmon, is looked for only where the plasmon lies under 5 eV.", "At 633 nm, by axis, ε is −2.2 + 10i across c and 7.6 + 8.3i along c. Depending on the polarisation, it reflects 47% across c and 33% along c, a contrast of 14 points.", "Between 0.5 and 5 eV, a small sphere of it in water absorbs with its most prominent peak at 3.68 eV, where its cross-section for each volume is 34 μm² per μm³ and ε is −0.77 + 8.6i for the polarisation that absorbs most. By 5 eV that cross-section has risen further, to 51. The sphere's plasmon needs ε₁ near −3.5 and a small ε₂.", "From 2.96 eV to 3.74 eV, ε₁ is negative for one polarisation and positive for another, and that is the widest of several such stretches. But to count as hyperbolic it has to be larger in size than ε₂ in both, and no such range is 0.05 eV wide. Within that stretch it comes nearest at 3.44 eV, where ε is 1.9 + 9.1i across c and −2.3 + 12i along c.", "The remaining notes are on the crystal's structure and ground state.", "The crystal's relaxation began in space group Pmm2 with 4 atoms in the primitive cell, and ended within 0.03 Å of the higher symmetry of space group P4/mmm."]}, "run_times": {"this_property": ["r²SCAN single point with independent-particle optics (4 atoms, 882 k-points, 441-point k-mesh for the optics, 58 bands, k·p interpolation between the k-points): 35 s on 4 vCPUs (AMD EPYC)."]}}